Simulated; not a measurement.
{"formula": "KTb(CO3)2", "space_group": "C2/c", "property": "band gap", "method": {"name": "HSE06, without phonons or spin–orbit coupling", "program": "our DFT code"}, "notes": ["Real 4f levels can lie within the gap, and absorb light below it.", "Coordinates of k are in the reciprocal axes of the conventional cell.", "The remaining notes are on the crystal's structure and ground state.", "Tb is calculated as trivalent, with its 4f electrons held in the core, so their moment and levels are left out. Its PAW file is pslibrary's, regenerated with an added f projector that was set by agreement with VASP."], "values": {"band_gap_eV": 6.2, "gap_type": "direct", "valence_top_at": "zone-boundary point k = (0, 1, 0)", "conduction_bottom_at": "zone-boundary point k = (0, 1, 0)", "least_direct_gap_eV": 6.2}, "structure": {"cell": {"a": 8.404, "b": 9.59, "c": 6.926, "beta": 110.26}, "sites": [["K", "4e", 0, 0.1239, 0.25], ["Tb", "4e", 0, 0.5943, 0.25], ["C", "8f", 0.2316, 0.376, 0.2565], ["O", "8f", 0.0857, 0.3831, 0.1063], ["O", "8f", 0.1739, 0.2298, 0.7212], ["O", "8f", 0.231, 0.021, 0.6179]], "relaxed_in": "r²SCAN", "starting_structure": "a calculated one from the Alexandria database"}, "ground_state": {"method": "r²SCAN", "program": "our DFT code", "energy_above_hull_meV_per_atom": 0, "band_gap_eV": 4.92, "magnetic_order_without_4f_moments": "none"}, "notes_on_the_results": {"notes": ["The remaining notes are on the crystal's structure and ground state.", "Tb's filled 4f level can really lie above the anions' bands, and narrow the gap greatly. Tb₂O₃'s measured optical gap is 3.8 eV (quoted by Gillen et al., arXiv:1208.0503), while in our test HSE06 gave 5.1 with Tb's 4f shell frozen."], "on_the_method": {"known_error": "In our tests on 19 crystals other than halides to which it gave over 6 eV, HSE06 missed the measured gap, mostly an edge of absorption, by 0.65 eV on average, and was usually too narrow."}}, "run_times": {"this_property": ["Our DFT code, HSE06 single point with band energies (20 atoms, 3×3×3 k-mesh, bands at 5 k-points): 1.9 min on 16 vCPUs (Intel Xeon)."]}}